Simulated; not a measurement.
{"formula": "C4N2S2BrCl", "space_group": "Pnma", "property": "Bader charges", "method": {"name": "r²SCAN+rVV10, with Bader's analysis of the density", "program": "our DFT code", "known_error": "In our tests on over 100 crystals, our DFT code's and VASP's mean charges of an element differed by 0.01 e in the median, and by about 0.3 e at most, in perchlorates, where our DFT code's match a calculation with all the electrons."}, "notes": ["Sites are numbered by element in the order of the structure's list, and are given only where an element's atoms differ by 0.05 e or more.", "A Bader charge is not an oxidation state: in a salt it's usually smaller, and in an alloy it also counts how the atoms share the space.", "Our own script averages the atoms' charges, and gives any maximum of the density on a bond between two like atoms of a non-metal or metalloid to those atoms."], "caution": "The crystal's structure or ground state is in some doubt; see the notes after the results.", "values": {"mean_charges_e": {"C": 0.45, "N": -1.32, "S": 0.49, "Br": 0.02, "Cl": -0.15}, "charges_of_unlike_sites_e": {"C1": 0.96, "C2": 0.09, "C3": 0.86, "C4": -0.12, "N1": -1.29, "N2": -1.35, "S1": 0.23, "S2": 0.76}, "mean_basin_volumes_Å3": {"C": 9.1, "N": 18.2, "S": 21.5, "Br": 35.4, "Cl": 29.1}}, "structure": {"cell": {"a": 8.039, "b": 6.639, "c": 13.521}, "sites": [["C", "4c", 0.0085, 0.25, 0.0617], ["C", "4c", 0.1788, 0.25, 0.0799], ["C", "4c", 0.2933, 0.25, 0.9054], ["C", "4c", 0.3058, 0.25, 0.0122], ["N", "4c", 0.3644, 0.25, 0.4461], ["N", "4c", 0.4253, 0.25, 0.8512], ["S", "4c", 0.011, 0.25, 0.448], ["S", "4c", 0.1036, 0.25, 0.5924], ["Br", "4c", 0.2348, 0.25, 0.2163], ["Cl", "4c", 0.1043, 0.25, 0.8468]], "relaxed_in": "r²SCAN+rVV10", "starting_structure": "a measured one from the Crystallography Open Database"}, "ground_state": {"method": "r²SCAN+rVV10", "program": "our DFT code", "energy_above_hull_meV_per_atom": 356, "magnetic_order": "none"}, "notes_on_the_results": {"notes": ["The remaining notes are on the crystal's structure and ground state.", "In our tests on crystals of molecules, so narrow a gap in r²SCAN+rVV10 was typically 25 to 40% narrower than HSE06's, which may itself be too narrow."]}, "run_times": {"this_property": ["Our DFT code, r²SCAN+rVV10 single point with Bader charges (40 atoms, 60 k-points): 23 s on 16 vCPUs (AMD EPYC)."]}}